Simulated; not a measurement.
{"formula": "SrMg11Ni", "space_group": "C2/m", "property": "orbital make-up of the electronic states", "method": {"name": "r²SCAN, with Löwdin's projections of the states", "program": "our DFT code", "known_error": "In our tests on 61 crystals, our DFT code and VASP agreed within 0.05 eV on a centre and 1 point on a share nine times in ten, but another choice of orbitals often changes a share by 10 to 60% of itself, and typically moves a centre by 0.1 eV, or by 0.3 for an early metal's d and 0.7 for a metal's p."}, "notes": ["Our DFT code projects the states on free atoms' orbitals, made orthogonal by Löwdin's method, and our own script averages over energy, so counts and shares are approximate.", "A shell's centre is the mean energy of the middle 80% of its filled states, over all its element's atoms, and its marks are the means around their 10% and 90% points. Its count includes its share of the bonds, so a formally empty shell has one too.", "Energies are from the Fermi level, and states are counted down to −12 eV. A shell may have gaps between its marks, so its centre is a mean and needn't be a level. Weight in a distant band can pull a mark far out, and the centre too.", "Densities of states are of both spins, and are converged to about 5%, except beside narrow peaks and in dips. Those at the Fermi level are averaged over about 0.1 eV, so beside a steep edge they take in its tail.", "The empty d shell of Sr is projected on for the shares, and not for the counts.", "The d shell of Sr is wide enough to take in part of the neighbours' states, so its weight at the Fermi level can be too high."], "caution": "Some of these results are doubtful; see the notes after them.", "values": {"filled_shells": {"Ni 3d": {"electrons_per_atom": 9.1, "centre_eV": -1.31, "lower_mark_eV": -1.9, "upper_mark_eV": -0.7}}, "states_at_the_fermi_level_per_eV_per_atom": 0.58, "mean_states_per_eV_per_atom_in_ranges_from_the_fermi_level": {"−1.5 to 0 eV": 0.74, "−0.3 to 0 eV": 0.53, "0 to 0.3 eV": 0.46, "0 to 1.5 eV": 0.38}, "shares_at_the_fermi_level_percent": {"Sr 4d": 21, "Ni 3d": 10, "the rest": 69}, "states_at_the_fermi_level_per_eV_per_atom_of_its_element": {"Sr 4d": 1.56, "Ni 3d": 0.78}}, "structure": {"cell": {"a": 5.709, "b": 14.452, "c": 7.725, "beta": 109.89}, "sites": [["Sr", "2a", 0, 0, 0], ["Mg", "2c", 0, 0, 0.5], ["Mg", "4e", 0.25, 0.25, 0], ["Mg", "8j", 0.0953, 0.3955, 0.2315], ["Mg", "8j", 0.188, 0.1705, 0.3632], ["Ni", "2d", 0, 0.5, 0.5]], "relaxed_in": "r²SCAN", "starting_structure": "a calculated one from the Alexandria database"}, "ground_state": {"method": "r²SCAN", "program": "our DFT code", "energy_above_hull_meV_per_atom": 44, "magnetic_order": "none"}, "notes_on_the_results": {"notes": ["Within 1.5 eV of the Fermi level the density of states, per eV and atom and averaged over about 0.1 eV, is highest (1.29) at −1.30 eV. It stays above half of that from −1.78 to −0.78 eV, which reaches beyond those 1.5 eV. Within 1.5 eV of the Fermi level it is lowest (0.30) at +0.90 eV.", "The rest of the states lies in shells that aren't named, such as most elements' outer s, or in no orbital, as between the atoms. At the Fermi level it is so large that the named shells are a poor description. Most metals' empty p shells aren't projected on, so their neighbours' counts and shares take in part of that weight."]}, "run_times": {"this_property": ["Our DFT code, r²SCAN single point with density of states, 2 runs (13 atoms, 245 k-points, 1,521-point k-mesh for the density of states): 48 to 51 s each on 16 vCPUs (AMD EPYC).", "Of these, the runs added for the analysis of the shells (methods run: r²SCAN) used 14 vCPU-minutes.", "Of these, the runs added for the analysis of the Fermi level (methods run: r²SCAN) used 13 vCPU-minutes.", "A calculation may also rest on runs that weren't added for it."]}}